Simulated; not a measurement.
{"material": "amorphous Sn₇₆Zr₁₄In₁₀ oxide", "family": "amorphous oxide semiconductors", "design": {"base": "Sn", "second": "In", "second_percent": 10, "third": "Zr", "third_percent": 14, "fourth": null, "fourth_percent": 0}, "nominal_atomic_percent": {"In": 3.39, "O": 66.1, "Sn": 25.76, "Zr": 4.75}, "method": "One cell of this glass, which learned potentials quenched from the melt and DFT then relaxed. One cell's values scatter about the glass's. Springs kept the hot anions from pairing. So fast a quench leaves more disorder than a real glass has, and the composition may really crystallise or unmix. VASP then calculated the cells in r²SCAN+rVV10 at one k-point, without spin. A cell counts as relaxed if no force is over 0.15 eV/Å. A learned potential proposes how the ions follow a strain or a field, and directions in which it slides are pinned. That can leave one cell's modulus a fifth too high. The moduli are Voigt's averages, an upper bound. Neighbours are counted within 1.32 times the cation's usual distance to its three nearest anions, and their means are over the cations. The mean bond length averages each kind of bond's median. The formation energy is from the elements' crystals and molecules, whose runs had their own cutoff and k-meshes, with no correction. The electrons' responses are plain r²SCAN's. The spectrum is of independent electrons on a finer mesh, with the empty bands raised by HSE06's shift. Tauc's line is fitted where α is 30,000 to 200,000 per cm, and no gap is given where it ends well below the cells' lowest transitions. The index is at 633 nm, from ε∞ in a finite field, with that spectrum's dispersion.", "check_against_measurements": {"summary": "Against measurements on dense films and bulk glasses of oxides and oxynitrides, this method's mean error, and its root-mean-square error in a change, were: density 1% low and 5% (45 cases); Young's modulus 18% low and 21% (29 cases); index 1% high and 3% (34 cases); dielectric constant κ 3% low and 37% (76 cases); Tauc gap 13% low and 23% (31 cases, and 1 with no value). Over amorphous materials of all sorts, they were 1% high and 2% for 50 bond lengths, and 1% high and 13% for 53 coordination numbers. No formation energy or thermal conductivity was compared.", "properties": {"density": {"bar": "met", "least_change_taken_as_resolved": "12%"}, "Young's modulus": {"bar": "missed, with an error in a change of 21% (23% among films), against a bar of 11% and 64% for predicting no change", "least_change_taken_as_resolved": "26%"}, "refractive index": {"bar": "missed, with an error in a change of 4.1% among films, against a bar of 3.5% and 19% for predicting no change", "least_change_taken_as_resolved": "7%"}, "dielectric constant κ": {"bar": "missed, with an error in a change of 37% (45% among films), against a bar of 15% and 90% for predicting no change", "least_change_taken_as_resolved": "57%"}, "mean bond length": {"bar": "missed, with an error in a change of 2.7% among films, against a bar of 2% and 22% for predicting no change", "least_change_taken_as_resolved": "4%"}, "mean coordination number": {"bar": "missed, with an error in a change of 13% (15% among films), against a bar of 10% and 69% for predicting no change", "least_change_taken_as_resolved": "17%"}}}, "atoms_in_the_cell": {"In": 4, "O": 66, "Sn": 26, "Zr": 4}, "density_g_per_cm3": 6.487, "youngs_modulus_gpa": 130.648, "mean_coordination": 5.912, "mean_bond_length_angstrom": 2.089, "formation_energy_ev_per_atom": -1.965, "bulk_modulus_gpa": 122.918, "shear_modulus_gpa": 49.381, "failures": [], "structure_from_the_learned_potential": {"cubic_cell_side_angstrom": 10.862, "positions_angstrom": {"In": [[5.801, 5.511, 6.213], [2.046, 2.894, 4.021], [3.302, 2.911, 7.078], [7.49, 5.31, 1.213]], "O": [[3.135, 10.143, 5.505], [5.338, 0.484, 3.31], [10.51, 0.15, 7.211], [10.704, 10.578, 4.664], [1.975, 0.681, 7.986], [0.195, 9.075, 1.89], [5.283, 2.071, 0.626], [8.955, 7.713, 2.269], [10.086, 0.569, 2.135], [0.935, 8.713, 6.946], [6.731, 7.027, 4.607], [0.867, 5.798, 2.862], [4.388, 5.681, 4.652], [5.108, 10.514, 8.814], [2.98, 9.264, 8.882], [10.51, 7.816, 4.199], [3.501, 6.7, 1.919], [8.096, 6.724, 10.535], [8.055, 10.783, 7.855], [9.18, 2.254, 4.665], [4.636, 7.6, 10.075], [6.393, 7.14, 1.556], [6.726, 7.912, 8.731], [8.537, 4.544, 2.877], [10.796, 9.568, 9.937], [9.593, 4.602, 8.963], [7.587, 5.156, 7.248], [2.519, 4.214, 5.623], [1.455, 7.536, 0.326], [2.305, 7.573, 4.504], [10.14, 1.573, 9.457], [7.568, 10.094, 2.859], [2.296, 6.607, 8.852], [7.135, 4.123, 10.382], [2.084, 0.747, 0.128], [6.852, 2.286, 8.56], [6.743, 3.793, 5.21], [2.677, 9.49, 2.168], [5.642, 9.932, 0.577], [9.35, 2.567, 7.134], [4.357, 4.593, 10.786], [10.043, 5.813, 1.045], [7.254, 2.072, 2.664], [7.973, 1.062, 10.817], [9.623, 5.526, 5.216], [4.833, 1.702, 6.23], [1.47, 3.535, 8.173], [4.264, 2.873, 3.66], [2.207, 0.906, 3.222], [0.911, 6.025, 6.785], [4.772, 4.366, 7.781], [5.76, 9.573, 6.509], [5.75, 4.814, 2.366], [8.527, 9.486, 5.172], [7.113, 0.878, 5.579], [8.436, 9.185, 10.789], [2.452, 3.661, 1.985], [0.189, 3.243, 3.02], [1.549, 4.829, 10.567], [9.718, 3.184, 0.749], [4.951, 8.711, 3.674], [10.501, 7.007, 9.236], [1.426, 1.843, 5.875], [3.927, 2.151, 9.003], [8.91, 7.711, 7.194], [4.297, 7.029, 6.907]], "Sn": [[10.456, 7.378, 6.109], [9.065, 0.52, 5.901], [8.622, 3.909, 5.852], [6.176, 0.649, 7.412], [8.363, 6.431, 8.581], [9.744, 6.095, 3.25], [0.36, 1.978, 7.767], [6.632, 9.057, 4.741], [1.192, 0.047, 1.709], [5.411, 3.405, 9.486], [3.27, 0.339, 9.488], [8.628, 2.88, 9.843], [0.598, 4.325, 1.35], [0.696, 5.257, 8.787], [6.54, 8.275, 10.791], [3.683, 10.337, 3.645], [6.556, 0.552, 1.481], [1.222, 8.364, 8.956], [5.225, 6.681, 3.135], [2.776, 6.187, 5.806], [4.398, 3.493, 1.732], [9.084, 10.654, 9.572], [4.851, 8.517, 8.123], [5.921, 2.12, 4.451], [1.348, 10.606, 6.08], [9.252, 2.455, 2.635]], "Zr": [[1.794, 7.637, 2.603], [3.21, 6.333, 10.727], [10.03, 7.778, 0.409], [9.476, 9.566, 3.228]]}}, "structure_relaxed_by_dft": {"cubic_cell_side_angstrom": 10.833, "positions_angstrom": {"In": [[5.793, 5.507, 6.188], [2.034, 2.885, 4.008], [3.294, 2.92, 7.044], [7.49, 5.287, 1.211]], "O": [[3.15, 10.12, 5.51], [5.293, 0.501, 3.274], [10.475, 0.14, 7.186], [10.695, 10.531, 4.641], [1.958, 0.647, 7.988], [0.189, 9.057, 1.875], [5.257, 2.054, 0.611], [8.921, 7.688, 2.27], [10.05, 0.564, 2.126], [0.939, 8.694, 6.936], [6.734, 6.993, 4.599], [0.868, 5.772, 2.856], [4.369, 5.666, 4.63], [5.108, 10.492, 8.796], [2.986, 9.237, 8.883], [10.493, 7.798, 4.177], [3.486, 6.669, 1.914], [8.071, 6.708, 10.511], [8.033, 10.75, 7.835], [9.162, 2.234, 4.664], [4.636, 7.562, 10.041], [6.388, 7.126, 1.563], [6.717, 7.896, 8.7], [8.51, 4.519, 2.896], [10.766, 9.547, 9.928], [9.566, 4.602, 8.951], [7.571, 5.143, 7.231], [2.487, 4.216, 5.6], [1.443, 7.513, 0.325], [2.296, 7.583, 4.496], [10.128, 1.564, 9.441], [7.527, 10.065, 2.875], [2.295, 6.592, 8.822], [7.117, 4.12, 10.343], [2.096, 0.77, 0.144], [6.84, 2.287, 8.524], [6.725, 3.782, 5.194], [2.67, 9.464, 2.148], [5.606, 9.901, 0.571], [9.333, 2.584, 7.142], [4.349, 4.578, 10.754], [10.0, 5.785, 1.047], [7.225, 2.068, 2.658], [7.948, 1.061, 10.787], [9.61, 5.507, 5.211], [4.818, 1.702, 6.211], [1.472, 3.523, 8.157], [4.238, 2.884, 3.657], [2.187, 0.893, 3.226], [0.9, 6.019, 6.767], [4.767, 4.371, 7.753], [5.747, 9.541, 6.491], [5.747, 4.789, 2.352], [8.52, 9.436, 5.168], [7.088, 0.857, 5.545], [8.41, 9.165, 10.775], [2.436, 3.628, 1.955], [0.182, 3.223, 3.013], [1.531, 4.818, 10.531], [9.683, 3.167, 0.739], [4.933, 8.677, 3.67], [10.47, 6.997, 9.214], [1.423, 1.837, 5.866], [3.919, 2.151, 8.965], [8.887, 7.709, 7.185], [4.29, 7.024, 6.876]], "Sn": [[10.421, 7.377, 6.088], [9.039, 0.499, 5.872], [8.602, 3.897, 5.838], [6.161, 0.651, 7.387], [8.331, 6.423, 8.559], [9.718, 6.076, 3.247], [0.367, 1.964, 7.748], [6.617, 9.025, 4.729], [1.182, 0.049, 1.703], [5.401, 3.402, 9.449], [3.279, 0.343, 9.475], [8.607, 2.876, 9.792], [0.587, 4.302, 1.34], [0.693, 5.246, 8.75], [6.515, 8.248, 10.765], [3.667, 10.298, 3.64], [6.523, 0.551, 1.468], [1.225, 8.35, 8.943], [5.219, 6.655, 3.122], [2.764, 6.186, 5.785], [4.384, 3.48, 1.723], [9.061, 10.631, 9.552], [4.843, 8.5, 8.1], [5.899, 2.117, 4.431], [1.354, 10.573, 6.068], [9.218, 2.442, 2.628]], "Zr": [[1.786, 7.613, 2.591], [3.203, 6.305, 10.692], [9.992, 7.759, 0.399], [9.45, 9.54, 3.215]]}}, "run_times": ["melt and quench on the learned potential PET-MAD-S 1.6 (with VASP's single points, to correct its pressure), 6 runs (98 to 103 atoms): 3,513 to 6,056 s each on 16 vCPUs (AMD EPYC, Intel Xeon).", "r²SCAN+rVV10 relaxation in VASP, 6 runs (98 to 103 atoms): 573 to 987 s each on 16 vCPUs (AMD EPYC, Intel Xeon).", "r²SCAN response to a field in VASP, 4 runs (98 to 103 atoms): 1,532 to 3,013 s each on 16 vCPUs (AMD EPYC, Intel Xeon).", "r²SCAN+rVV10 force constants in VASP, 4 runs (98 to 103 atoms): 799 to 1,080 s each on 16 vCPUs (AMD EPYC, Intel Xeon).", "r²SCAN+rVV10 elastic constants in VASP, 6 runs (98 to 103 atoms): 1,224 to 2,159 s each on 16 vCPUs (AMD EPYC, Intel Xeon).", "HSE06 levels in VASP, 4 runs (98 to 103 atoms): 281 to 524 s each on 16 vCPUs (AMD EPYC).", "r²SCAN optical spectrum in VASP, 4 runs (98 to 103 atoms): 1,721 to 2,818 s each on 16 vCPUs (AMD EPYC, Intel Xeon)."]}